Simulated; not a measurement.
{"material": "Pmc2₁ AlGaN₂(100) on P-6m2 WN(0001), which rearranged", "what": "A dielectric film's permittivity, and the inverse capacitance of its ideal interface, calculated in r²SCAN+rVV10", "check_against_measurements": "The interface capacitance from this method failed its check against measurements, so it is only an ideal, abrupt interface's and shouldn't be taken for a real device's. On six measured capacitors it did worse than guessing, being about 60 m²/F too low for two of amorphous Al₂O₃, for which sapphire stood in, and from 7 too low to 9 too high for the others. The permittivities were far better than guessing, but also missed the bars that were set beforehand: the static one through a few crystals with soft modes, and the electronic one narrowly.", "cell": {"method": "Both lattices are from r²SCAN+rVV10 in VASP, and the electrode is strained to fit the film. This is the pair's smallest fit, whose faces needn't be those that would grow. The learned potential PET-MAD, with D3's dispersion, relaxed 64 placings and chose the endings and how the two lie. r²SCAN+rVV10 in our DFT code then relaxed the stack to 0.01 eV/Å, within any symmetry that it nearly had, and with the electrode's last 3 Å held where that potential left it. The DFT runs have no spin. It wasn't searched for unstable modes, and nothing tests whether the two would react.", "film": {"bulk_lattice_lengths_A": [3.141, 5.435, 5.088], "atoms": 56, "thickness_between_outer_atoms_A": 20.6, "plane_at_the_interface_before_relaxing": "2 Ga and 2 N"}, "electrode": {"bulk_lattice_lengths_A": [2.845, 2.845, 2.888], "atoms": 32, "thickness_between_outer_atoms_A": 10.6, "plane_at_the_interface_before_relaxing": "4 W", "strain_in_the_plane": "+3.2% and −4.5%"}, "shortest_distance_across": "1.84 Å, from the electrode's W to the film's N"}, "warnings": ["The film is one ordered cell that stands in for an alloy, and its face is named on that cell's axes.", "Some of these results are doubtful; see the notes after them."], "with_frozen_ions": {"method": "r²SCAN+rVV10, with electrons and then holes drawn in by a charged sheet over the film. The ions are frozen.", "program": "our DFT code", "no_value": "The gate changed the filling of the film's own levels by more than our limit, which is 2% of the added carriers, with both electrons and holes. That says nothing of a real stack's leakage, since this functional's gaps are too narrow and the levels may belong to the film's cut faces."}, "bulk_crystal": {"method": "The dielectric response of the film's bulk crystal in r²SCAN+rVV10, along the film's normal, at 0 K and in a fixed cell", "program": "our DFT code", "known_error": "Against measurements, the electronic value was 5% too high on average (41 crystals). The static one was a median of 5% off (43), but up to 60% too high where a mode is soft, and over three times too high in rutile.", "pressure_at_this_lattice_GPa": -0.4, "static_permittivity": 8.63, "electronic_permittivity": 4.74}, "structure": {"about": "As relaxed above. The first 56 atoms are the film's.", "cell_in_the_plane_A": [[5.088, 0.0], [0.0, 5.435]], "symbols": "Al Al N N Ga Ga N N Al Al N N Ga Ga N N Al Al N N Ga Ga N N Al Al N N Ga Ga N N Al Al N N Ga Ga N N Al Al N N Ga Ga N N Al Al N N Ga Ga N N N W N W N W N W N W N W N W N W N W N W N W N W N W N W N W N W", "positions_A": "2.45 3.44 38.57; 4.99 1.99 38.57; 0.68 3.60 38.78; 3.23 1.84 38.78; 0.01 4.54 37.25; 2.56 0.90 37.25; 3.14 4.49 37.20; 0.60 0.94 37.20; 2.55 3.62 35.61; 0.00 1.82 35.61; 0.65 3.60 35.64; 3.20 1.84 35.64; 0.00 4.52 34.06; 2.55 0.92 34.06; 3.13 4.50 34.05; 0.59 0.94 34.05; 2.55 3.62 32.49; 5.09 1.82 32.49; 0.66 3.59 32.49; 3.20 1.85 32.49; 5.09 4.52 30.92; 2.55 0.92 30.92; 3.13 4.50 30.92; 0.59 0.94 30.92; 2.55 3.62 29.35; 5.09 1.82 29.35; 0.66 3.59 29.35; 3.20 1.85 29.35; 5.09 4.52 27.78; 2.55 0.92 27.78; 3.13 4.50 27.78; 0.59 0.94 27.78; 2.55 3.62 26.21; 5.10 1.82 26.21; 0.66 3.59 26.21; 3.20 1.85 26.21; 5.09 4.52 24.63; 2.55 0.92 24.63; 3.14 4.50 24.64; 0.59 0.94 24.64; 2.55 3.62 23.08; 5.10 1.82 23.08; 0.66 3.58 23.06; 3.21 1.85 23.06; 5.10 4.52 21.48; 2.55 0.92 21.48; 3.14 4.51 21.52; 0.60 0.93 21.52; 2.56 3.65 19.97; 5.11 1.79 19.97; 0.69 3.55 19.93; 3.23 1.89 19.93; 0.23 4.16 18.16; 2.78 1.28 18.16; 3.13 4.56 18.45; 0.59 0.88 18.45; 4.76 2.04 6.00; 3.13 2.04 7.13; 4.89 2.04 8.67; 3.21 2.05 10.03; 4.87 2.03 11.48; 3.18 2.05 12.88; 4.85 2.02 14.29; 3.13 1.90 15.73; 4.76 4.76 6.00; 3.13 4.76 7.13; 4.89 4.76 8.67; 3.20 4.76 10.05; 4.87 4.75 11.47; 3.19 4.76 12.96; 4.87 4.71 14.15; 2.99 4.47 16.62; 2.21 3.40 6.00; 0.58 3.40 7.13; 2.34 3.40 8.67; 0.66 3.39 10.03; 2.33 3.41 11.48; 0.64 3.39 12.88; 2.30 3.42 14.29; 0.59 3.54 15.73; 2.21 0.68 6.00; 0.58 0.68 7.13; 2.34 0.68 8.67; 0.66 0.68 10.05; 2.32 0.69 11.47; 0.64 0.68 12.96; 2.33 0.73 14.15; 0.44 0.96 16.62"}, "notes_on_the_results": {"warnings": ["The electrode's bonds have changed by 0.21 Å rms since it was joined, so it may no longer have the named structure.", "At the interface, 2 W of the electrode's atoms lost at least half of their bonds within it."]}, "run_times": ["structure search with the learned potential PET-MAD and D3 (88 atoms): 305 s on 16 vCPUs (AMD EPYC).", "r²SCAN+rVV10 relaxation of the stack in our DFT code (88 atoms): 220 s on 16 vCPUs (AMD EPYC).", "r²SCAN+rVV10 gating of the stack with frozen ions in our DFT code, 2 runs (88 atoms): 281 to 321 s each on 16 vCPUs (AMD EPYC).", "r²SCAN+rVV10 dielectric response of the bulk crystal in our DFT code (8 atoms): 27 s on 16 vCPUs (AMD EPYC)."]}